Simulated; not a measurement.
{"formula": "BaAg2TiSe3S", "space_group": "P1", "property": "effective masses", "method": {"name": "r²SCAN+rVV10 without spin–orbit coupling or phonons, as the bare bands' conductivity masses, averaged over each edge's carriers at 300 K", "program": "The DFT code and BoltzTraP2 26.3.1"}, "notes": ["A carrier's mass is the harmonic mean over directions.", "The distance to the next band is the least at one k-point, among the states within 0.1 eV of the edge.", "Coordinates of k are in the reciprocal axes of the conventional cell.", "The remaining notes are on the crystal's structure and ground state.", "r²SCAN+rVV10 puts Cu's and Ag's filled d levels too high, so such a compound's gap is typically 0.6 to 1.1 eV too narrow, and can close."], "caution": "Some of these results are doubtful; see the notes after them.", "values": {"electron_mass_mₑ": 1.5, "electron_masses_by_direction_mₑ": {"at 21° from [011]": 0.78, "at 7° from [1−11]": 2.2, "at 25° from the normal to the bc plane": 3.3}, "electron_density_of_states_mass_mₑ": 2.3, "effective_density_of_conduction_states_at_300_K_per_cm3": 8.9e+19, "conduction_bottom_at": "near k = (−0.38, 0.5, 0.47)", "distance_to_the_next_conduction_band_eV": 0.11, "hole_mass_mₑ": 0.47, "hole_masses_by_direction_mₑ": {"at 16° from [011]": 0.31, "at 12° from [11−1]": 0.52, "at 12° from [101]": 0.78}, "hole_density_of_states_mass_mₑ": 0.49, "effective_density_of_valence_states_at_300_K_per_cm3": 8.5e+18, "valence_top_at": "zone-boundary point k = (−0.5, 0.5, 0.5)", "distance_to_the_next_valence_band_eV": 1.09}, "structure": {"cell": {"a": 6.347, "b": 6.48, "c": 6.613, "alpha": 100.71, "beta": 117.88, "gamma": 108.89}, "sites": [["Ag", "1a", 0, 0, 0], ["Ag", "1a", -0.0016, 0.2617, 0.3967], ["Ba", "1a", 0.4506, 0.6721, 0.1869], ["Ti", "1a", 0.5043, 0.1994, 0.7083], ["Se", "1a", 0.0937, 0.8531, 0.358], ["Se", "1a", 0.5107, 0.1739, 0.0706], ["Se", "1a", 0.5063, 0.5663, 0.6892], ["S", "1a", 0.8647, 0.2025, 0.7171]], "relaxed_in": "r²SCAN+rVV10", "starting_structure": "a calculated one from the Open Quantum Materials Database"}, "ground_state": {"method": "r²SCAN+rVV10", "program": "dft", "energy_above_hull_meV_per_atom": 47, "magnetic_order": "none"}, "notes_on_the_results": {"notes": ["The conduction band comes within 0.02 eV of its bottom at the zone-boundary point k = (−0.5, 0.5, 0.5) too.", "The gap of these bands, 0.73 eV, is well under HSE06's with spin–orbit coupling, 1.33, so their edges may be other states than the real ones, or have other shapes.", "The remaining notes are on the crystal's structure and ground state.", "The crystal's relaxation moved far from the starting structure."], "on_the_method": {"known_error": "These bands' gap is far from HSE06's, which our tests don't cover, and a light band's mass can then be off by a factor of two or more."}}, "run_times": {"this_property": ["r²SCAN+rVV10 single point with band energies, 6 runs (8 atoms, 5×5×5 k-mesh): from 11 s (bands at 1 k-point) to 24 s (bands at 148 k-points) on 16 vCPUs (AMD EPYC), summing to 1.9 min.", "BoltzTraP2, band interpolation and Boltzmann transport (8 atoms, 3 bands, 648 irreducible k-points): 11 s on 4 vCPUs (AMD EPYC).", "Together these used 31 vCPU-minutes."]}}